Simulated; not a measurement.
{"formula": "KGeF3", "space_group": "P2_1/m", "property": "orbital make-up of the electronic states", "method": {"name": "r²SCAN+rVV10, with Löwdin's projections of the states", "program": "our DFT code", "known_error": "In our tests on 61 crystals, our DFT code and VASP agreed within 0.05 eV on a centre and 1 point on a share nine times in ten, but another choice of orbitals often changes a share by 10 to 60% of itself, and typically moves a centre by 0.1 eV, or by 0.3 for an early metal's d and 0.7 for a metal's p."}, "notes": ["Our DFT code projects the states on free atoms' orbitals, made orthogonal by Löwdin's method, and our own script averages over energy, so counts and shares are approximate.", "A shell's centre is the mean energy of the middle 80% of its filled states, over all its element's atoms, and its marks are the means around their 10% and 90% points. Its count includes its share of the bonds, so a formally empty shell has one too.", "What a shell has below the lowest energy that is counted, as in the 2s bands of N, O and F, is left out, so its count can be short.", "Energies are from the valence-band top, and states are counted down to −12 eV, or −17 for K 3p and Ge 4s. A shell may have gaps between its marks, so its centre is a mean and needn't be a level. Weight in a distant band can pull a mark far out, and the centre too.", "The shares of the highest filled and the lowest empty state are means over any states that are degenerate with them. Those within 0.3 eV can differ, since a flatter band nearby can outweigh that state.", "The rest of the states lies in shells that aren't named, such as most elements' outer s, or in no orbital, as between the atoms. Most metals' empty p shells aren't projected on, so their neighbours' counts and shares take in part of that weight.", "The remaining notes are on the crystal's structure and ground state.", "The gap of a halide in r²SCAN+rVV10 is typically 25 to 35% too narrow, by our tests."], "structure": {"cell": {"a": 4.563, "b": 5.505, "c": 7.067, "beta": 98.66}, "sites": [["K", "2e", 0.1986, 0.25, 0.3382], ["Ge", "2e", 0.3965, 0.25, 0.859], ["F", "2e", 0.7786, 0.25, 0.8032], ["F", "4f", 0.2956, 0.0136, 0.6773]], "relaxed_in": "r²SCAN+rVV10", "starting_structure": "a calculated one, made by putting other elements into a structure from the Materials Project or the Crystallography Open Database and relaxing it with the learned potential PET-OMat"}, "values": {"filled_shells": {"K 3p": {"electrons_per_atom": 6.0, "centre_eV": -11.62, "lower_mark_eV": -11.7, "upper_mark_eV": -11.6}, "Ge 4s": {"electrons_per_atom": 1.5, "centre_eV": -4.23, "lower_mark_eV": -8.1, "upper_mark_eV": -0.3}, "Ge 4p": {"electrons_per_atom": 1.1, "centre_eV": -3.33, "lower_mark_eV": -5.4, "upper_mark_eV": -0.4}, "F 2p": {"electrons_per_atom": 5.6, "centre_eV": -4.01, "lower_mark_eV": -6.1, "upper_mark_eV": -2.9}}, "shares_within_0.3_eV_of_the_valence_band_top_percent": {"Ge 4s": 46, "F 2p": 27, "Ge 4p": 25, "the rest": 3}, "shares_within_0.3_eV_of_the_conduction_band_bottom_percent": {"Ge 4p": 74, "F 2p": 13, "Ge 4s": 1, "the rest": 12}, "shares_of_the_highest_filled_state_percent": {"Ge 4s": 45, "Ge 4p": 27, "F 2p": 25, "the rest": 3}, "shares_of_the_lowest_empty_state_percent": {"Ge 4p": 74, "F 2p": 12, "the rest": 14}}, "ground_state": {"method": "r²SCAN+rVV10", "program": "our DFT code", "energy_above_hull_meV_per_atom": 85, "magnetic_order": "none"}, "notes_on_the_results": {"notes": ["The highest energy at which K 3p holds most of the states is −11.52 eV, and the next band begins 3.20 eV above that."]}, "run_times": {"this_property": ["Our DFT code, r²SCAN+rVV10 single point with density of states (10 atoms, 120 k-points, 960-point k-mesh for the density of states): 34 s on 16 vCPUs (Intel Xeon)."]}}